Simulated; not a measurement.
{"material": "amorphous Si₈₉Al₁₁ oxynitride with 85% N", "family": "silicate glasses and oxynitrides", "design": {"base": "Si", "second": "Al", "second_percent": 11, "third": null, "third_percent": 0, "fourth": null, "fourth_percent": 0, "nitrogen": 85}, "nominal_atomic_percent": {"Al": 4.65, "N": 49.06, "O": 8.66, "Si": 37.63}, "method": "One cell of this glass, which learned potentials quenched from the melt and DFT then relaxed. One cell's values scatter about the glass's. Springs kept the hot anions from pairing. So fast a quench leaves more disorder than a real glass has, and the composition may really crystallise or unmix. VASP then calculated the cells in r²SCAN+rVV10 at one k-point, without spin. A cell counts as relaxed if no force is over 0.15 eV/Å. A learned potential proposes how the ions follow a strain or a field, and directions in which it slides are pinned. That can leave one cell's modulus a fifth too high. The moduli are Voigt's averages, an upper bound. Neighbours are counted within 1.32 times the cation's usual distance to its three nearest anions, and their means are over the cations. The mean bond length averages each kind of bond's median. The formation energy is from the elements' crystals and molecules, whose runs had their own cutoff and k-meshes, with no correction. The electrons' responses are plain r²SCAN's. The spectrum is of independent electrons on a finer mesh, with the empty bands raised by HSE06's shift. Tauc's line is fitted where α is 30,000 to 200,000 per cm, and no gap is given where it ends well below the cells' lowest transitions. The index is at 633 nm, from ε∞ in a finite field, with that spectrum's dispersion.", "check_against_measurements": {"summary": "Against measurements on dense films and bulk glasses of oxides and oxynitrides, this method's mean error, and its root-mean-square error in a change, were: density 1% low and 5% (45 cases); Young's modulus 18% low and 21% (29 cases); index 1% high and 3% (34 cases); dielectric constant κ 3% low and 37% (76 cases); Tauc gap 13% low and 23% (31 cases, and 1 with no value). Over amorphous materials of all sorts, they were 1% high and 2% for 50 bond lengths, and 1% high and 13% for 53 coordination numbers. No formation energy or thermal conductivity was compared.", "properties": {"density": {"bar": "met", "least_change_taken_as_resolved": "12%"}, "Young's modulus": {"bar": "missed, with an error in a change of 21% (23% among films), against a bar of 11% and 64% for predicting no change", "least_change_taken_as_resolved": "26%"}, "refractive index": {"bar": "missed, with an error in a change of 4.1% among films, against a bar of 3.5% and 19% for predicting no change", "least_change_taken_as_resolved": "7%"}, "dielectric constant κ": {"bar": "missed, with an error in a change of 37% (45% among films), against a bar of 15% and 90% for predicting no change", "least_change_taken_as_resolved": "45%"}, "Tauc gap": {"bar": "missed, with an error in a change of 23%, against a bar of 9% and 39% for predicting no change", "least_change_taken_as_resolved": "26%"}, "mean bond length": {"bar": "missed, with an error in a change of 2.7% among films, against a bar of 2% and 22% for predicting no change", "least_change_taken_as_resolved": "4%"}, "mean coordination number": {"bar": "missed, with an error in a change of 13% (15% among films), against a bar of 10% and 69% for predicting no change", "least_change_taken_as_resolved": "17%"}}}, "atoms_in_the_cell": {"Al": 5, "N": 49, "O": 8, "Si": 37}, "density_g_per_cm3": 3.069, "youngs_modulus_gpa": 252.83, "mean_coordination": 4.071, "mean_bond_length_angstrom": 1.747, "formation_energy_ev_per_atom": -1.31, "static_dielectric_constant": 9.142, "refractive_index": 2.005, "tauc_gap_ev": 4.046, "bulk_modulus_gpa": 169.893, "shear_modulus_gpa": 100.973, "electronic_dielectric_constant": 3.906, "hse06_gap_between_levels_at_gamma_ev": 3.819, "failures": [], "structure_from_the_learned_potential": {"cubic_cell_side_angstrom": 10.241, "positions_angstrom": {"Al": [[3.521, 3.323, 8.446], [8.074, 0.498, 1.417], [6.41, 5.862, 1.86], [3.431, 5.093, 0.505], [0.649, 10.031, 2.043]], "N": [[8.897, 0.944, 7.351], [0.875, 1.424, 1.144], [4.62, 5.803, 5.419], [1.751, 0.009, 3.414], [8.132, 2.004, 2.48], [6.278, 4.477, 3.174], [6.363, 10.173, 1.109], [2.907, 3.363, 10.144], [4.29, 8.666, 5.228], [4.522, 8.274, 0.405], [3.394, 1.533, 4.919], [2.723, 2.745, 2.561], [3.336, 0.622, 0.347], [8.73, 1.077, 10.079], [6.478, 8.025, 6.029], [7.408, 5.428, 5.56], [9.921, 4.156, 6.391], [7.044, 7.642, 1.995], [1.392, 1.989, 6.703], [2.898, 6.287, 9.443], [8.186, 5.73, 1.157], [3.779, 1.231, 7.758], [2.063, 9.606, 5.951], [1.149, 0.205, 8.834], [7.996, 4.263, 8.8], [9.68, 3.795, 0.949], [6.74, 3.404, 0.615], [8.164, 2.652, 5.082], [2.361, 5.537, 2.073], [0.567, 2.333, 4.193], [9.292, 4.381, 3.639], [8.28, 7.331, 7.534], [6.605, 9.806, 8.215], [4.094, 9.554, 2.758], [2.422, 6.789, 6.664], [2.161, 4.371, 4.841], [1.735, 8.626, 1.051], [6.029, 0.777, 5.872], [10.165, 6.703, 2.197], [0.849, 7.913, 8.206], [9.51, 8.039, 10.075], [5.174, 7.25, 7.925], [0.131, 2.782, 8.843], [6.667, 9.597, 3.752], [0.162, 5.583, 8.592], [6.525, 1.964, 8.384], [5.509, 1.794, 3.082], [3.182, 8.879, 8.445], [9.134, 9.342, 2.27]], "O": [[8.69, 7.745, 4.625], [2.224, 7.714, 3.616], [5.077, 4.089, 8.535], [2.634, 4.499, 7.369], [8.817, 0.066, 4.879], [5.007, 5.617, 0.92], [6.93, 7.806, 9.712], [5.372, 3.359, 5.444]], "Si": [[2.908, 0.226, 8.981], [8.188, 4.309, 0.263], [8.756, 7.529, 1.391], [9.59, 7.118, 8.582], [9.522, 5.105, 2.125], [5.56, 0.823, 7.623], [2.49, 2.094, 0.919], [0.777, 8.844, 9.678], [6.202, 8.489, 0.763], [4.86, 7.331, 6.218], [2.075, 1.597, 3.709], [8.096, 1.153, 5.837], [5.926, 4.786, 4.82], [1.793, 6.059, 8.207], [7.866, 7.073, 5.874], [0.272, 1.381, 7.888], [2.916, 9.143, 4.147], [9.183, 2.613, 3.625], [7.789, 0.816, 8.696], [5.61, 0.103, 2.614], [0.948, 3.264, 5.61], [2.384, 4.283, 3.136], [6.727, 8.063, 8.099], [2.098, 8.427, 7.126], [9.982, 2.256, 0.208], [4.025, 7.545, 9.179], [8.642, 4.305, 5.25], [8.326, 9.149, 3.801], [2.657, 0.912, 6.318], [6.61, 2.956, 2.331], [5.066, 1.944, 4.727], [1.572, 7.1, 2.248], [6.428, 3.467, 9.112], [9.614, 4.14, 8.137], [5.845, 9.34, 5.164], [3.04, 5.365, 5.941], [3.444, 9.343, 1.197]]}}, "structure_relaxed_by_dft": {"cubic_cell_side_angstrom": 10.246, "positions_angstrom": {"Al": [[3.531, 3.321, 8.451], [8.077, 0.499, 1.422], [6.4, 5.869, 1.859], [3.415, 5.094, 0.505], [0.652, 10.036, 2.047]], "N": [[8.903, 0.935, 7.356], [0.878, 1.423, 1.145], [4.617, 5.806, 5.42], [1.767, 0.008, 3.41], [8.138, 2.012, 2.477], [6.277, 4.483, 3.17], [6.369, 10.174, 1.111], [2.907, 3.363, 10.147], [4.299, 8.657, 5.218], [4.525, 8.283, 0.402], [3.401, 1.541, 4.923], [2.736, 2.746, 2.562], [3.339, 0.621, 0.355], [8.747, 1.05, 10.084], [6.486, 8.034, 6.044], [7.405, 5.434, 5.559], [9.919, 4.153, 6.397], [7.047, 7.648, 1.991], [1.388, 1.986, 6.708], [2.891, 6.295, 9.452], [8.184, 5.732, 1.17], [3.783, 1.244, 7.764], [2.083, 9.608, 5.941], [1.16, 0.209, 8.845], [7.998, 4.292, 8.8], [9.687, 3.804, 0.935], [6.745, 3.412, 0.61], [8.162, 2.654, 5.09], [2.352, 5.539, 2.072], [0.569, 2.328, 4.199], [9.299, 4.375, 3.642], [8.288, 7.343, 7.536], [6.607, 9.816, 8.203], [4.103, 9.546, 2.763], [2.413, 6.788, 6.67], [2.159, 4.373, 4.844], [1.733, 8.621, 1.063], [6.018, 0.785, 5.87], [10.167, 6.707, 2.201], [0.849, 7.934, 8.209], [9.525, 8.039, 10.086], [5.175, 7.256, 7.932], [0.11, 2.778, 8.846], [6.668, 9.595, 3.762], [0.165, 5.593, 8.584], [6.539, 1.963, 8.402], [5.517, 1.795, 3.087], [3.183, 8.885, 8.451], [9.138, 9.348, 2.27]], "O": [[8.691, 7.755, 4.628], [2.216, 7.706, 3.629], [5.087, 4.085, 8.514], [2.642, 4.497, 7.373], [8.825, 0.074, 4.875], [4.992, 5.609, 0.928], [6.938, 7.827, 9.709], [5.383, 3.364, 5.442]], "Si": [[2.918, 0.225, 8.991], [8.191, 4.325, 0.261], [8.76, 7.532, 1.396], [9.599, 7.132, 8.586], [9.527, 5.103, 2.128], [5.571, 0.836, 7.624], [2.495, 2.096, 0.923], [0.787, 8.849, 9.694], [6.203, 8.489, 0.764], [4.867, 7.331, 6.225], [2.077, 1.599, 3.706], [8.109, 1.156, 5.844], [5.921, 4.794, 4.817], [1.793, 6.063, 8.21], [7.875, 7.078, 5.878], [0.272, 1.378, 7.893], [2.913, 9.137, 4.156], [9.189, 2.606, 3.631], [7.798, 0.807, 8.704], [5.616, 0.103, 2.615], [0.948, 3.264, 5.619], [2.392, 4.286, 3.141], [6.728, 8.071, 8.092], [2.097, 8.435, 7.126], [9.985, 2.255, 0.208], [4.024, 7.546, 9.186], [8.642, 4.309, 5.252], [8.331, 9.158, 3.802], [2.655, 0.918, 6.319], [6.609, 2.963, 2.333], [5.066, 1.949, 4.729], [1.568, 7.101, 2.256], [6.443, 3.478, 9.107], [9.62, 4.147, 8.142], [5.846, 9.348, 5.172], [3.036, 5.368, 5.945], [3.447, 9.344, 1.203]]}}, "run_times": ["melt and quench on the learned potential PET-MAD-S 1.6 (with VASP's single points, to correct its pressure), 6 runs (99 to 104 atoms): 5,078 to 7,596 s each on 4 vCPUs (AMD EPYC, Intel Xeon).", "r²SCAN+rVV10 relaxation in VASP, 6 runs (99 to 104 atoms): 167 to 816 s each on 16 vCPUs (AMD EPYC, Intel Xeon).", "r²SCAN response to a field in VASP, 4 runs (99 to 104 atoms): 410 to 792 s each on 16 vCPUs (AMD EPYC, Intel Xeon).", "r²SCAN+rVV10 force constants in VASP, 4 runs (99 to 104 atoms): 323 to 554 s each on 16 vCPUs (AMD EPYC, Intel Xeon).", "r²SCAN+rVV10 elastic constants in VASP, 6 runs (99 to 104 atoms): 454 to 720 s each on 16 vCPUs (AMD EPYC, Intel Xeon).", "HSE06 levels in VASP, 4 runs (99 to 104 atoms): 74 to 134 s each on 16 vCPUs (AMD EPYC, Intel Xeon).", "r²SCAN optical spectrum in VASP, 4 runs (99 to 104 atoms): 276 to 479 s each on 16 vCPUs (AMD EPYC, Intel Xeon)."]}